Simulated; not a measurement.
{"formula": "AgCuGa2Te2Se2", "space_group": "C2", "property": "point defect", "of": {"defect": "Ag vacancy"}, "method": {"name": "HSE06 supercell at one k-point, with the atoms held where r²SCAN+rVV10 left them after a search in PBEsol, and corrected for its size", "program": "VASP 6.6.1, with our DFT code for the band gap and the permittivities, and pydefect 0.10.1 for the correction", "known_error": "This sort of defect wasn't checked systematically, but donors' levels deeper than 0.1 eV were 0.3 eV from measured ones on average, and anion vacancies' 0.5 eV."}, "notes": ["Charges from +1 to −1 were calculated, in a supercell of 48 atoms whose images lie 11.1 Å apart. There, at one mean-value k-point, away from Γ, VASP relaxed six defect structures with PBEsol, and then, with r²SCAN+rVV10, the best at each charge that the defect held. A relaxation stops, often at its first step in the second functional, once it is predicted to gain under 4 meV more in the first or 8 meV in the second, and that gain is counted. One that runs out of steps may have up to 50 meV left. The size correction (after Kumagai and Oba) uses a static permittivity of 12.0 to 12.6 by axis.", "A shallow level's depth isn't the hybrid's own, since the model takes its mass and permittivity from the study in r²SCAN.", "The remaining notes are on the crystal's structure and ground state.", "r²SCAN+rVV10 puts Cu's and Ag's filled d levels too high, so such a compound's gap is typically 0.6 to 1.1 eV too narrow, and can close.", "With spin–orbit coupling a gap in r²SCAN+rVV10 is usually too narrow, so it needn't be nearer the real one than the gap without."], "caution": "Some of these results are doubtful; see the notes after them.", "values": {"host_band_gap_eV": 1.19, "stable_charges": [0, -1], "transition_levels": [{"charges": "0/-1", "above_valence_band_eV": 0.04, "below_conduction_band_eV": 1.15, "kind": "shallow acceptor"}]}, "structure": {"cell": {"a": 8.38, "b": 11.56, "c": 5.911, "beta": 134.21}, "sites": [["Ag", "2a", 0, 0, 0], ["Cu", "2b", 0, 0.7792, 0.5], ["Ga", "2a", 0, 0.5096, 0], ["Ga", "2b", 0, 0.2717, 0.5], ["Te", "4c", 0.2378, 0.6477, 0.9853], ["Se", "4c", 0.2315, 0.3855, 0.466]], "relaxed_in": "r²SCAN+rVV10", "starting_structure": "a calculated one from the Materials Project"}, "ground_state": {"method": "r²SCAN+rVV10", "program": "our DFT code", "energy_above_hull_meV_per_atom": 34, "magnetic_order": "none"}, "notes_on_the_results": {"notes": ["VASP then ran HSE06 on two of the defect's structures and on the perfect cell, with the atoms held. Those are the states that were stable in r²SCAN or might become so, and the hybrid hasn't tested any other charge. The valence-band top is the perfect cell's highest level, moved by r²SCAN's step from its k-point to the true top, and the gap of 1.2 eV is HSE06's by our DFT code. These values leave out spin–orbit coupling, which narrows the ground state's gap by 0.12 eV.", "As the Fermi level rises through the gap, the defect's charge goes from 0 to −1. (0/−1) is shallow: no deeper state of its hole was found, and a hydrogen-like model with a calculated band mass of 0.51 free-electron masses binds it by roughly 0.045 eV. No positive state was found to be stable in the gap.", "Counting from the valence-band top, the study from r²SCAN+rVV10's energies, in the same gap, has (0/−1) shallow, about 0.045 eV from the valence-band top by a hydrogen-like model.", "At a charge of −1, its 2 nearest Se (at first 2.62 Å away) move about 0.15 Å inwards, and its 2 nearest Te (at first 2.74 Å away) move about 0.3 Å inwards.", "In HSE06 some of the charge is in a band at a charge of 0, so that state is left out.", "These further numbers aren't settled. A state at a charge of 0 isn't counted, since some of the charge is in a band. If it is counted, then by HSE06's own states, at 0 and −1, (0/−1) lies 0.07 eV above the valence-band top. The energy of so spread a hole depends on the cell. At its one k-point, the perfect crystal's highest filled level lies 0.16 eV below the valence-band top, and the hole gains up to 0.11 eV by exchange with itself."]}, "run_times": {"this_property": ["Our DFT code, r²SCAN single point, 2 runs (8 atoms): 11 s (48 k-points) and 45 s (200 k-points) on 4 vCPUs (Intel Xeon).", "Our DFT code, r²SCAN single point with band energies, 3 runs (8 atoms): from 13 s (112 k-points, bands at 4 k-points) to 39 s (120 k-points, bands at 180 k-points) on 4 vCPUs, summing to 75 s.", "Our DFT code, HSE06 single point with band energies (8 atoms, 75 k-points, bands at 2 k-points): 1.9 min on 16 vCPUs (Intel Xeon 6975P-C).", "Our DFT code, r²SCAN DFPT Γ-point phonons, permittivity and Born charges with their ground state (8 atoms, 200 k-points, further k-points of its own for the field's response): 2.9 min on 16 vCPUs (AMD EPYC).", "pydefect, finite-size charge corrections, 6 runs: 2 to 3 s each on 4 vCPUs, summing to 13 s.", "Its runs, timed or not, include those on the perfect crystal, and the semilocal search for the defect's structures."]}}